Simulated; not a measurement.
{"formula": "Zr3Co2Zn", "space_group": "P4/mmm", "property": "Bader charges", "method": {"name": "r²SCAN, with Bader's analysis of the density", "program": "our DFT code", "known_error": "In our tests on over 100 crystals, our DFT code's and VASP's mean charges of an element differed by 0.01 e in the median, and by about 0.3 e at most, in perchlorates, where our DFT code's match a calculation with all the electrons."}, "notes": ["Sites are numbered by element in the order of the structure's list, and are given only where an element's atoms differ by 0.05 e or more.", "A Bader charge is not an oxidation state: in a salt it's usually smaller, and in an alloy it also counts how the atoms share the space.", "Our own script averages the atoms' charges, and gives any maximum of the density on a bond between two like atoms of a non-metal or metalloid to those atoms.", "Electrons between the atoms, as in an electride, count as an atom's unless the density has a maximum there.", "The remaining notes are on the crystal's structure and ground state.", "r²SCAN puts the magnetic metals Cr, Fe and Co too low in energy beside many of their compounds, so one that has been made can seem unstable, most of all where that element is among its competing phases.", "r²SCAN can give a metal moments that are too large, or that the real one lacks, and can choose the wrong order."], "values": {"mean_charges_e": {"Zr": 1.26, "Co": -1.35, "Zn": -1.1}, "charges_of_unlike_sites_e": {"Zr1": 1.34, "Zr2": 1.22}, "mean_basin_volumes_Å3": {"Zr": 15.2, "Co": 18.9, "Zn": 19.5}}, "structure": {"cell": {"a": 3.229, "c": 9.872}, "sites": [["Zr", "1a", 0, 0, 0], ["Zr", "2g", 0, 0, 0.324], ["Co", "2h", 0.5, 0.5, 0.1642], ["Zn", "1d", 0.5, 0.5, 0.5]], "relaxed_in": "r²SCAN", "starting_structure": "a calculated one from the Alexandria database"}, "ground_state": {"method": "r²SCAN", "program": "our DFT code", "energy_above_hull_meV_per_atom": 10, "magnetic_order": "antiferromagnetic"}, "run_times": {"this_property": ["Our DFT code, r²SCAN single point with Bader charges (12 atoms, 484 k-points, spin-polarised): 23 s on 16 vCPUs (AMD EPYC)."]}}